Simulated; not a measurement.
{"formula": "Ca3Au2Sn4", "space_group": "C2/m", "property": "Mössbauer parameters", "of": {"nucleus": "119Sn"}, "method": {"name": "r²SCAN", "program": "dft", "known_error": "In our tests its isomer shifts missed 27 measured ones by 0.12 mm/s on average, and its splittings were typically a quarter off, and too large for tin(II)."}, "notes": ["The parameters are for atoms at rest. Velocities are for the γ ray of 23.87 keV. The splitting has the sign of eQVzz, for the excited level's tabulated quadrupole moment Q of −132 mb (Stone, IAEA, INDC(NDS)-0833, 2021). A site's number counts its element's sites in the structure's order.", "The isomer shift is against CaSnO₃ or SnO₂, from the density at the nucleus by a straight line that is fitted to the measured shifts of 27 sites. How well it ranks similar crystals hasn't been tested.", "Spin–orbit coupling is left out, which can move the gradients at and beside Au and Sn. In our tests it moved some heavy elements' by next to nothing, and Bi's in Bi₂Se₃ by over half."], "structure": {"cell": {"a": 11.304, "b": 4.852, "c": 9.102, "beta": 113.66}, "sites": [["Ca", "2a", 0, 0, 0], ["Ca", "4i", 0.3205, 0, 0.3588], ["Au", "4i", 0.4065, 0, 0.7288], ["Sn", "4i", 0.0202, 0, 0.3517], ["Sn", "4i", 0.2714, 0, 0.9214]], "relaxed_in": "r²SCAN", "starting_structure": "a calculated one from the Alexandria database"}, "values": {"sites": {"Sn1": {"isomer_shift_mm_per_s": 1.91, "quadrupole_splitting_mm_per_s": 0.77, "Vzz_1e21_V_per_m2": -8.49, "asymmetry": 0.76, "Vzz_axis": "along b"}, "Sn2": {"isomer_shift_mm_per_s": 2.14, "quadrupole_splitting_mm_per_s": 0.92, "Vzz_1e21_V_per_m2": -10.9, "asymmetry": 0.3, "Vzz_axis": "towards a neighbouring Au"}}, "mean_isomer_shift_mm_per_s": 2.03}, "ground_state": {"method": "r²SCAN", "program": "dft", "energy_above_hull_meV_per_atom": 86, "magnetic_order": "none"}, "notes_on_the_results": {"notes": ["By Löwdin's projections, Sn1's valence shell holds 1.44 s and 3.11 p electrons, of which the p orbital along the axis of Vzz holds 1.16 electrons, and the two across it 0.98 each on average; Sn2's valence shell holds 1.48 s and 2.91 p electrons, of which the p orbital along the axis of Vzz holds 1.08 electrons, and the two across it 0.92 each on average. These counts move charge from anions to cations, so they compare only between sites with like neighbours, and to about 0.03 electron. In our tests an imbalance of under 0.2 electron followed the gradient poorly. In a few test crystals an s electron was worth about +3.6 mm/s of shift, and a p electron −0.4."]}, "run_times": {"this_property": ["r²SCAN single point with electric field gradients, 2 runs (9 atoms): 17 s (810 k-points) and 34 s (1,944 k-points) on 16 vCPUs (AMD EPYC).", "r²SCAN single point (9 atoms, 432 k-points): 20 s on 16 vCPUs (AMD EPYC).", "Together these used 19 vCPU-minutes."]}}